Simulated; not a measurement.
{"material": "amorphous SiO₂/largely crystalline HfO₂ with an oxide layer of 75% Zr and 25% Al", "family": "dipole layers between amorphous silica and largely crystalline hafnia", "design": {"dopant": "Zr", "codopant": "Al", "share": 25}, "added_cations_1e14_per_cm2": {"Al": 1.81, "Zr": 5.44}, "method": "Learned potentials made this structure. NEP89 quenched the two films, and PET-MAD relaxed them, and then, with every mass set to 25 u, melted the middle of the stack at 5000 K, held it at 3200 K for 4.5 ps, cooled it to 1400 K in 9 ps and then to 100 K, and relaxed it. r²SCAN at 500 eV (PAW, Γ point, dipole correction) then relaxed it for up to 12 steps, towards 0.12 eV/Å. Atoms tagged 0 stayed where the potentials put them, and those tagged 2 moved as one body. The undoped stacks' and crystalline oxides' values were calculated beforehand in the DFT code, with the same PAW files. A threshold shift is the vacuum step of a blank, which is the same stack with a layer of HfO₂, less this stack's.", "check_against_measurements": "This method missed its check: for six elements, differences between mean shifts were 0.32 V off, where 0.25 was allowed and predicting no change gives 0.44. That supports a large change's direction, and not its size. The other quantities are unchecked. Measured with Al alone, in other stacks: +40 mV for each 10¹⁴/cm² (Suarez-Segovia et al., IEEE Electron Device Letters), and +0.12 V for 0.56 nm of its oxide (Zheng et al., IEEE Transactions on Electron Devices, 2022). No measured shift was compared for Zr.", "limits": "There is no silicon channel, gate metal or fixed charge, and the layer was put at the interface by hand. The potentials have no explicit long-range electrostatics. PET-MAD's energies favour large dipoles more than r²SCAN's do, so it probably exaggerates differences between layers. The slab's free faces can set its gap. The melt's height is fixed by an assumed volume for each oxide, which the added thickness mostly repeats.", "note": "This is one small glass. Its step scatters from glass to glass by 0.6 to 1.2 V, depending on the layer, so only the mean of many is a prediction. A state's shares are as the DFT code divides it among the atoms, and another division would give other shares.", "zero_of_the_shifts": "The blank only adds HfO₂ to HfO₂, which should shift nothing, yet its vacuum step lies 0.26 ± 0.05 V from that of the stack with no layer, for an unknown cause. So the zero of these shifts is unsure by about that much, and those from the blank were mostly more negative than the measured ones. This layer's mean shift is negative from the blank and positive from the stack with no layer, so the calculation doesn't show which way it moves a threshold.", "threshold_shift_of_all_cells_V": {"mean": -0.049, "standard_error": 0.066, "cells": 128, "mean_from_the_stack_with_no_layer": 0.216}, "r2SCAN": {"vacuum_step_hafnia_less_silica_eV": -1.461, "slab_gap_eV": 3.931, "highest_filled_state_shares": {"Si": 0.01, "O": 0.94, "Hf": 0.04, "Zr": 0.01, "Al": 0.01}, "lowest_empty_state_shares": {"Si": 0.0, "O": 0.34, "Hf": 0.26, "Zr": 0.39, "Al": 0.0}, "threshold_shift_V": -0.317, "largest_force_left_eV_per_angstrom": 0.101, "dopants": {"Al": {"effective_coordination_number": 3.81, "oxygen_bond_angstrom": 1.76, "share_of_its_oxygens_on_Si": 0.38, "share_of_its_oxygens_on_Hf": 0.5}, "Zr": {"effective_coordination_number": 5.14, "oxygen_bond_angstrom": 2.091, "share_of_its_oxygens_on_Si": 0.25, "share_of_its_oxygens_on_Hf": 0.71}}, "Si_O_Si_bridges": 44, "oxygens_on_one_Si": 8, "O_O_bonds": 0}, "structure_from_the_learned_potentials": {"cell_angstrom": [10.5, 10.5, 29.0], "elements": "Si O O Si O O O O O O O O O O Si O O O O Si O Si O Si O O O Si O O Si O Si Si O O O O O Si O O Si Si Si Si Si O O O O O O Si Si O O O Si Si Si Si O O O O O O Si Si O O O O O Hf O O Hf Hf O O O Hf Hf O Hf O Hf O O Hf O O O O O O O O O O Hf Hf O Hf O Hf Hf Hf O O Hf O O O O O O O O Hf O O O O O O Hf O O Hf O Hf Hf O Hf O Hf Hf Hf O O O O Zr Zr O O Al Al O O O Zr O O O Zr O O O Zr O Zr O O", "tags": "01100000110010110111111101010010011001101110101111100110110000110000011012222112121222122211122222122121112111112111221112112121122211112221212211111111111111111111111", "positions_angstrom": [[5.218, 5.362, 7.937], [1.405, 6.471, 11.285], [8.089, 4.257, 9.401], [4.324, 3.213, 6.048], [1.137, 1.319, 5.864], [6.629, 0.207, 6.066], [0.399, 10.289, 8.018], [4.559, 6.758, 7.378], [2.593, 4.68, 9.632], [1.924, 0.115, 11.974], [2.836, 3.386, 5.406], [2.194, 7.564, 6.594], [0.796, 8.469, 10.013], [7.838, 1.337, 8.184], [1.628, 3.417, 9.244], [9.65, 6.331, 10.043], [4.456, 1.588, 6.177], [8.796, 9.086, 9.424], [8.703, 3.622, 13.707], [9.883, 4.514, 14.312], [5.644, 5.067, 9.526], [4.408, 8.345, 9.821], [4.129, 9.158, 11.161], [6.677, 3.853, 10.057], [0.028, 6.51, 5.446], [3.332, 5.428, 16.909], [10.154, 7.907, 7.599], [0.07, 7.339, 10.986], [5.563, 3.87, 5.172], [4.366, 4.037, 7.471], [2.522, 1.615, 11.646], [4.326, 9.26, 6.226], [7.028, 4.199, 5.874], [9.469, 4.996, 9.105], [9.962, 8.098, 12.23], [3.38, 8.829, 8.59], [7.637, 2.713, 6.082], [6.034, 8.307, 9.567], [4.066, 1.117, 11.93], [1.472, 2.885, 6.143], [2.778, 4.742, 14.526], [8.195, 1.122, 12.903], [7.345, 9.138, 10.231], [0.607, 7.782, 6.276], [2.059, 4.188, 13.181], [0.201, 0.11, 6.397], [7.546, 2.65, 12.988], [3.166, 5.176, 12.234], [3.586, 8.873, 16.246], [8.839, 4.546, 18.151], [3.573, 9.379, 13.709], [1.792, 2.91, 7.734], [9.182, 0.542, 6.085], [2.749, 5.838, 10.721], [6.412, 1.07, 9.007], [9.522, 5.233, 7.495], [5.928, 2.542, 9.424], [2.066, 2.208, 10.234], [10.381, 8.952, 8.831], [7.81, 1.194, 6.582], [5.103, 0.162, 6.618], [3.623, 8.076, 7.165], [0.134, 3.927, 9.52], [6.825, 0.18, 10.251], [5.194, 0.178, 8.226], [0.514, 9.245, 5.562], [6.644, 5.122, 7.169], [0.252, 3.848, 5.67], [9.777, 5.136, 5.908], [3.488, 10.097, 12.265], [2.206, 2.667, 12.82], [8.309, 4.967, 5.186], [3.552, 1.987, 19.87], [5.35, 8.469, 22.003], [5.351, 5.75, 21.819], [1.854, 7.004, 23.401], [1.852, 5.751, 21.819], [6.388, 8.096, 16.629], [0.149, 8.591, 18.44], [5.348, 1.749, 23.392], [7.117, 2.635, 16.379], [3.598, 0.456, 23.757], [3.55, 9.936, 20.116], [7.099, 9.587, 22.289], [0.1, 4.342, 22.306], [1.848, 3.224, 22.01], [5.332, 8.958, 15.134], [7.097, 2.896, 23.826], [8.847, 1.749, 23.395], [8.85, 3.227, 22.014], [5.651, 4.809, 17.942], [7.277, 3.156, 18.193], [5.394, 10.033, 18.226], [7.099, 8.151, 23.823], [1.844, 0.5, 21.806], [8.854, 5.755, 21.825], [8.847, 0.502, 21.806], [1.852, 8.471, 22.002], [1.054, 5.138, 17.989], [0.098, 2.896, 23.828], [5.348, 0.498, 21.805], [4.92, 7.527, 18.882], [3.6, 4.339, 22.299], [1.666, 5.942, 19.737], [0.065, 4.545, 20.18], [5.494, 5.838, 19.698], [3.602, 8.152, 23.821], [1.871, 0.85, 19.664], [0.029, 3.304, 18.437], [8.804, 5.895, 19.616], [4.494, 3.164, 16.033], [3.554, 4.86, 19.877], [5.351, 7.003, 23.402], [5.578, 0.321, 15.278], [2.173, 7.627, 18.913], [9.052, 1.999, 18.078], [7.097, 0.454, 23.762], [3.603, 5.707, 23.774], [8.775, 7.275, 17.765], [7.087, 9.861, 20.192], [7.185, 7.088, 19.837], [3.601, 9.587, 22.285], [0.277, 4.071, 15.635], [10.421, 7.121, 19.831], [7.101, 5.708, 23.779], [4.827, 6.698, 14.521], [8.851, 8.474, 22.011], [0.163, 9.842, 20.141], [8.918, 0.694, 19.677], [5.35, 3.223, 22.007], [0.108, 5.708, 23.782], [1.847, 1.749, 23.393], [5.337, 2.3, 18.302], [5.366, 0.859, 19.735], [3.605, 8.922, 18.286], [7.023, 5.548, 15.695], [0.102, 9.589, 22.287], [0.095, 0.454, 23.762], [8.853, 7.006, 23.407], [5.122, 5.072, 15.928], [7.1, 4.341, 22.304], [8.874, 9.712, 18.267], [3.598, 2.897, 23.823], [0.105, 8.152, 23.821], [0.528, 4.614, 13.098], [8.152, 7.07, 15.786], [1.687, 8.922, 15.074], [0.157, 1.905, 19.957], [3.87, 6.857, 10.253], [5.821, 2.05, 15.4], [3.38, 6.292, 13.731], [7.077, 3.447, 11.582], [7.607, 8.65, 14.49], [7.209, 1.826, 19.818], [7.02, 8.635, 18.517], [1.728, 10.045, 18.055], [1.87, 2.475, 18.038], [6.19, 2.727, 13.845], [8.783, 9.596, 13.154], [0.825, 7.761, 16.564], [7.516, 8.811, 11.776], [7.112, 4.574, 20.158], [3.703, 3.372, 18.14], [9.59, 6.064, 14.753], [1.463, 5.73, 16.099], [0.053, 9.682, 14.415], [1.969, 7.116, 14.308]]}, "structure_after_r2SCAN": {"cell_angstrom": [10.5, 10.5, 29.0], "elements": "Si O O Si O O O O O O O O O O Si O O O O Si O Si O Si O O O Si O O Si O Si Si O O O O O Si O O Si Si Si Si Si O O O O O O Si Si O O O Si Si Si Si O O O O O O Si Si O O O O O Hf O O Hf Hf O O O Hf Hf O Hf O Hf O O Hf O O O O O O O O O O Hf Hf O Hf O Hf Hf Hf O O Hf O O O O O O O O Hf O O O O O O Hf O O Hf O Hf Hf O Hf O Hf Hf Hf O O O O Zr Zr O O Al Al O O O Zr O O O Zr O O O Zr O Zr O O", "tags": "01100000110010110111111101010010011001101110101111100110110000110000011012222112121222122211122222122121112111112111221112112121122211112221212211111111111111111111111", "positions_angstrom": [[5.218, 5.362, 7.937], [1.357, 6.455, 11.277], [8.069, 4.242, 9.403], [4.324, 3.213, 6.048], [1.137, 1.319, 5.864], [6.629, 0.207, 6.066], [0.399, 10.289, 8.018], [4.559, 6.758, 7.378], [2.566, 4.672, 9.629], [1.861, 0.097, 11.942], [2.836, 3.386, 5.406], [2.194, 7.564, 6.594], [0.767, 8.458, 10.028], [7.838, 1.337, 8.184], [1.608, 3.406, 9.242], [9.617, 6.315, 10.031], [4.456, 1.588, 6.177], [8.784, 9.078, 9.406], [8.595, 3.562, 13.711], [9.782, 4.433, 14.315], [5.63, 5.065, 9.525], [4.389, 8.329, 9.825], [4.101, 9.134, 11.17], [6.653, 3.84, 10.049], [0.028, 6.51, 5.446], [3.158, 5.428, 16.892], [10.154, 7.907, 7.599], [0.02, 7.324, 10.985], [5.563, 3.87, 5.172], [4.366, 4.037, 7.471], [2.48, 1.595, 11.644], [4.326, 9.26, 6.226], [7.028, 4.199, 5.874], [9.449, 4.977, 9.101], [9.904, 8.057, 12.238], [3.38, 8.829, 8.59], [7.637, 2.713, 6.082], [6.008, 8.296, 9.553], [4.012, 1.083, 11.948], [1.472, 2.885, 6.143], [2.666, 4.751, 14.516], [8.085, 1.075, 12.902], [7.33, 9.125, 10.207], [0.607, 7.782, 6.276], [1.972, 4.173, 13.169], [0.201, 0.11, 6.397], [7.438, 2.6, 12.978], [3.089, 5.17, 12.238], [3.442, 8.85, 16.238], [8.659, 4.509, 18.116], [3.462, 9.32, 13.687], [1.792, 2.91, 7.734], [9.182, 0.542, 6.085], [2.706, 5.83, 10.717], [6.411, 1.064, 9.002], [9.522, 5.233, 7.495], [5.912, 2.534, 9.403], [2.05, 2.198, 10.229], [10.381, 8.952, 8.831], [7.81, 1.194, 6.582], [5.103, 0.162, 6.618], [3.623, 8.076, 7.165], [0.11, 3.905, 9.512], [6.823, 0.17, 10.244], [5.194, 0.178, 8.226], [0.514, 9.245, 5.562], [6.644, 5.122, 7.169], [0.252, 3.848, 5.67], [9.777, 5.136, 5.908], [3.413, 10.065, 12.255], [2.154, 2.653, 12.813], [8.309, 4.967, 5.186], [3.364, 1.958, 19.836], [5.157, 8.443, 21.976], [5.158, 5.724, 21.791], [1.66, 6.978, 23.373], [1.659, 5.725, 21.791], [6.257, 8.067, 16.606], [-0.034, 8.547, 18.434], [5.155, 1.723, 23.364], [6.938, 2.617, 16.341], [3.405, 0.43, 23.729], [3.365, 9.906, 20.09], [6.906, 9.561, 22.261], [-0.093, 4.316, 22.279], [1.654, 3.198, 21.982], [5.187, 8.927, 15.127], [6.903, 2.87, 23.799], [8.654, 1.723, 23.367], [8.656, 3.201, 21.986], [5.462, 4.771, 17.914], [7.096, 3.118, 18.156], [5.215, 9.994, 18.203], [6.906, 8.125, 23.795], [1.65, 0.474, 21.778], [8.661, 5.729, 21.797], [8.653, 0.476, 21.778], [1.659, 8.445, 21.975], [0.887, 5.095, 17.962], [-0.096, 2.87, 23.8], [5.155, 0.472, 21.777], [4.75, 7.486, 18.846], [3.406, 4.313, 22.271], [1.481, 5.902, 19.711], [-0.122, 4.513, 20.149], [5.309, 5.798, 19.672], [3.408, 8.126, 23.794], [1.685, 0.817, 19.63], [-0.151, 3.262, 18.401], [8.621, 5.855, 19.587], [4.317, 3.129, 16.0], [3.37, 4.822, 19.85], [5.158, 6.977, 23.374], [5.415, 0.297, 15.255], [1.992, 7.597, 18.922], [8.87, 1.96, 18.046], [6.903, 0.428, 23.734], [3.41, 5.682, 23.746], [8.607, 7.227, 17.768], [6.898, 9.829, 20.168], [6.996, 7.043, 19.817], [3.408, 9.561, 22.257], [0.189, 3.966, 15.617], [10.241, 7.079, 19.814], [6.908, 5.682, 23.751], [4.675, 6.711, 14.531], [8.658, 8.448, 21.983], [-0.018, 9.812, 20.113], [8.733, 0.662, 19.645], [5.157, 3.197, 21.98], [-0.085, 5.682, 23.754], [1.653, 1.723, 23.366], [5.159, 2.258, 18.274], [5.186, 0.822, 19.705], [3.427, 8.879, 18.278], [6.85, 5.524, 15.666], [-0.092, 9.563, 22.259], [-0.098, 0.428, 23.734], [8.66, 6.98, 23.38], [4.942, 5.046, 15.913], [6.906, 4.315, 22.276], [8.692, 9.674, 18.248], [3.404, 2.871, 23.795], [-0.088, 8.126, 23.793], [0.428, 4.564, 13.096], [8.011, 7.015, 15.778], [1.547, 8.909, 15.102], [-0.029, 1.873, 19.926], [3.832, 6.841, 10.245], [5.653, 2.026, 15.358], [3.232, 6.319, 13.733], [7.024, 3.423, 11.573], [7.51, 8.585, 14.469], [7.027, 1.792, 19.787], [6.838, 8.587, 18.504], [1.548, 10.007, 18.024], [1.688, 2.424, 18.003], [6.063, 2.678, 13.802], [8.691, 9.56, 13.165], [0.664, 7.732, 16.556], [7.474, 8.771, 11.746], [6.922, 4.537, 20.126], [3.523, 3.327, 18.121], [9.506, 5.972, 14.814], [1.29, 5.695, 16.077], [-0.071, 9.679, 14.415], [1.814, 7.108, 14.319]]}, "run_times": ["melt and quench of 2 cells with the learned potential PET-MAD, 64 runs (167 atoms): 2,811 to 7,148 s each on 4 vCPUs (AMD EPYC, Intel Xeon).", "r²SCAN relaxation, 128 runs (167 atoms): 130 to 963 s each on 16 vCPUs (AMD EPYC, Intel Xeon).", "HSE06 single point, 4 runs (167 atoms): 444 to 1,041 s each on 16 vCPUs (AMD EPYC, Intel Xeon)."]}